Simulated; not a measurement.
{"formula": "Cs2HfF6", "space_group": "P-3m1", "property": "the optical frequencies, with the atoms that move in each", "method": {"name": "lattice dynamics at Γ, starting from the crystal as relaxed in B3LYP", "program": "our DFT code", "run_in": "B3LYP", "as_run": ["Our DFT code calculated the vibrations at Γ by perturbation theory in B3LYP, for the relaxed crystal. The force constants come from a coarser k-mesh than usual, and are corrected by the change that r²SCAN shows between the two."], "in_general": "The harmonic frequencies at the zone centre of the primitive cell are calculated in the ground state's own method and magnetic order, for a metal or an insulator. They leave out the longitudinal shift, anharmonicity and the rest of the zone, so they can't show that a crystal is stable. Against 15 or more crystals' measurements, r²SCAN's and HSE06's highest frequency was typically 2 or 3% off, more if soft. Our DFT code gives the force constants, or VASP the forces on displaced atoms, from which our own scripts take them. The scripts impose the crystal's symmetry and the acoustic sum rule, and find the modes."}, "notes": ["Our DFT code calculated the vibrations at Γ by perturbation theory in B3LYP, for the relaxed crystal. The force constants come from a coarser k-mesh than usual, and are corrected by the change that r²SCAN shows between the two."], "structure": {"cell": {"a": 6.524, "c": 5.168}, "sites": [["Cs", "2d", "1/3", "2/3", 0.3147], ["Hf", "1a", 0, 0, 0], ["F", "6i", 0.1487, 0.8513, 0.7837]], "relaxed_in": "B3LYP", "starting_structure": "a measured one from the Crystallography Open Database"}, "values": {"lowest_optical_vibration_at_Γ_in_cm⁻¹": 38, "highest_vibration_at_Γ_without_the_longitudinal_shift_in_cm⁻¹": 570}, "notes_on_the_results": {"notes": ["Optical vibrations at Γ in cm⁻¹, each with the element that has the largest share of its kinetic energy: 38 (100% F), 44 (100% Cs), 45 (52% Cs), 54 (×2, 97% F), 60 (×2, 52% Cs), 61 (×2, 97% Cs), 130 (×2, 100% F), 142 (100% F), 170 (73% F), 200 (×2, 72% F), 232 (×2, 100% F), 243 (100% F), 453 (86% F), 458 (×2, 84% F), 463 (×2, 100% F), 570 (100% F). In a polar crystal these are the transverse frequencies.", "Each element's frequency in cm⁻¹, if one of its atoms moved in every primitive cell, all in step, with the other atoms held, as a root mean square over sites and directions: Cs 50, Hf 209 and F 297. The root mean square of all the frequencies at Γ, with the three acoustic ones as zero, is 253 cm⁻¹."]}, "run_times": {"this_calculation": ["Our DFT code, B3LYP DFPT Γ-point phonons with their ground state (9 atoms, 48 k-points): 5.4 min on 16 vCPUs (AMD EPYC).", "Our DFT code, r²SCAN DFPT Γ-point phonons with their ground state, 2 runs (9 atoms): 28 s (60 k-points) and 33 s (48 k-points) on 16 vCPUs (AMD EPYC).", "Together these used 1.7 vCPU-hours."]}}